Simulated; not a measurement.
{"formula": "TlPt2Se3", "space_group": "P-3m1", "property": "point defect", "of": {"defect": "Tl vacancy"}, "method": {"name": "r²SCAN supercell at one k-point, searched from several starting structures in PBEsol, corrected for its size, and set against HSE06's band edges", "program": "VASP 6.6.1, with our DFT code for the band edges and the permittivity, and pydefect 0.10.1 for the correction"}, "notes": ["Charges from +3 to −1 were calculated, in a supercell of 48 atoms whose images lie 9.6 Å apart. There, at one mean-value k-point, away from Γ, VASP relaxed eleven defect structures with PBEsol, and then, with r²SCAN, the best at each charge that the defect held. A relaxation stops, often at its first step in the second functional, once it is predicted to gain under 4 meV more in the first or 8 meV in the second, and that gain is counted. One that runs out of steps may have up to 50 meV left. The size correction (after Kumagai and Oba) uses a static permittivity of 18 to 20 by axis.", "This method can miss carriers that trap themselves on low-spin Co in its oxides, so it may miss one on Pt here, and a shallow level may in truth be deep."], "caution": "The crystal's structure or ground state is in some doubt; see the notes after the results.", "structure": {"cell": {"a": 7.465, "c": 6.019}, "sites": [["Tl", "2d", "1/3", "2/3", 0.3448], ["Pt", "1a", 0, 0, 0], ["Pt", "3e", 0.5, 0, 0], ["Se", "6i", 0.1695, 0.8305, 0.7916]], "relaxed_in": "r²SCAN", "starting_structure": "a calculated one from the Materials Project"}, "values": {"host_band_gap_eV": 0.99, "stable_charges": [0, -1], "transition_levels": [{"charges": "0/-1", "above_valence_band_eV": 0.01, "below_conduction_band_eV": 0.98, "kind": "shallow acceptor"}], "formation_energy_with_fermi_level_at_valence_band_top_eV": {"0": 0.44, "-1": 0.45}, "formation_energy_with_fermi_level_in_mid_gap_eV": -0.04, "growth_for_these_energies": {"favours_the_defect": "most", "chemical_potentials_from_elements_at_0_K_eV": {"Tl": -0.97}, "in_equilibrium_with": ["solid PtSe₂ from the Materials Project", "solid Pt₅Se₄ from the Materials Project"]}, "opposite_growth": {"chemical_potentials_from_elements_at_0_K_eV": {"Tl": -0.24}, "in_equilibrium_with": ["solid Tl₂Se (structure by analogy)", "solid PtTl from OQMD"], "adds_to_formation_energy_eV": 0.73}}, "ground_state": {"method": "r²SCAN", "program": "our DFT code", "energy_above_hull_meV_per_atom": 0, "magnetic_order": "none"}, "notes_on_the_results": {"notes": ["Aligned by the mean electrostatic potential, HSE06's valence-band top lies 0.12 eV below r²SCAN's, and its conduction-band bottom 0.18 eV above r²SCAN's, whose gap is 0.69 eV with the supercell's settings. These values leave out spin–orbit coupling, which narrows the ground state's gap by 0.03 eV. Unless it is said below, a deep level stays put while those edges move, so its depth changes by that edge's shift.", "The level (0/−1) is shallow: no deeper state of its hole was found by a search that began in PBEsol, and a hydrogen-like model with a calculated band mass of 0.32 free-electron masses binds it by roughly 0.011 eV.", "At a charge of −1, its 3 nearest Pt (at first 2.99 Å away) move about 0.05 Å outwards, and its 3 nearest Se (at first 3.42 Å away) move by under 0.05 Å on average.", "With the Fermi level less than 0.54 eV below the conduction-band bottom its energy is below zero, so it would form until it had pushed the Fermi level back.", "The remaining notes are on the crystal's structure and ground state.", "Without spin–orbit coupling, a narrow gap in r²SCAN of a compound of Sb, Te, Hg or Tl can be too wide as well as too narrow."], "on_the_method": {"known_error": "This sort of defect wasn't checked systematically, but donors' levels deeper than 0.1 eV were 0.4 eV from measured ones on average, and anion vacancies' 0.6 eV; formation energies were 0.5 eV off for Schottky and Frenkel pairs, nearly all in halides, and a like calculation of neutral oxygen vacancies was 0.8 eV off."}}, "run_times": {"this_property": ["Our DFT code, r²SCAN single point, 2 runs (12 atoms): 5 s (36 k-points) and 16 s (150 k-points) on 4 vCPUs.", "Our DFT code, HSE06 single point with band energies (12 atoms, 80 k-points, bands at 7 k-points): 3.2 min on 16 vCPUs (AMD EPYC).", "Our DFT code, HSE06 single point (12 atoms, 80 k-points): 78 s on 16 vCPUs (AMD EPYC).", "Our DFT code, r²SCAN single point with band energies (12 atoms, 80 k-points, bands at 4 k-points): 11 s on 4 vCPUs (AMD EPYC).", "Our DFT code, r²SCAN DFPT Γ-point phonons, permittivity and Born charges with their ground state (12 atoms, 5×5×5 k-mesh, 175-point k-mesh for the density and further k-points of its own for the field's response): 99 s on 16 vCPUs (AMD EPYC).", "pydefect, finite-size charge corrections, 10 runs: 2 to 3 s each on 4 vCPUs (Intel Xeon), summing to 24 s.", "Its runs, timed or not, include those on the perfect crystal, and any on an element, but not those behind its hull of competing phases."]}}